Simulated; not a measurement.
{"material": "amorphous Al₃₉Sn₃₂Zn₂₉ oxide", "nominal_atomic_percent": {"Al": 15.51, "O": 60.24, "Sn": 12.72, "Zn": 11.53}, "how_its_cells_were_made": "The learned potential PET-MAD-S 1.6 cooled 6 melts of about 103 atoms (starting temperature 3400 to 4100 K) at 74 to 89 K/ps, with its pressure corrected to DFT's, to 45% of their starting temperature, and then to 300 K in a few ps. VASP, in r²SCAN+rVV10 without spin, then relaxed each glass's atoms and volume at 0 K. Springs kept the hot anions from pairing. So fast a quench leaves more disorder than a real glass has, and the composition may really crystallise or unmix.", "cell": "Number 5 of 6. One cell's values scatter about the glass's.", "atoms_in_the_cell": {"Al": 16, "O": 62, "Sn": 13, "Zn": 12}, "structure": {"method": "A learned potential's quench, last relaxed in r²SCAN+rVV10 by our DFT code.", "cubic_cell_side_angstrom": 10.762, "positions_angstrom": {"Al": [[9.03, 6.04, 4.48], [5.57, 1.74, 2.12], [8.91, 7.92, 8.05], [8.31, 5.52, 10.19], [3.03, 2.53, 5.93], [4.18, 9.71, 2.26], [3.48, 3.72, 1.03], [5.9, 6.35, 4.76], [2.46, 9.45, 4.94], [3.94, 7.59, 7.16], [1.12, 6.9, 8.57], [10.75, 0.99, 0.4], [5.34, 4.52, 7.04], [10.16, 4.97, 7.46], [10.24, 9.67, 5.52], [8.18, 1.91, 0.38]], "O": [[2.36, 6.76, 7.23], [0.93, 8.7, 5.32], [9.28, 9.56, 8.9], [6.47, 1.15, 0.67], [6.05, 4.71, 5.43], [9.83, 7.4, 3.67], [3.26, 8.76, 3.47], [2.05, 0.31, 4.52], [7.52, 7.0, 4.69], [2.39, 1.41, 7.26], [3.05, 9.74, 0.78], [7.72, 3.61, 10.43], [10.45, 8.58, 0.82], [4.26, 0.61, 9.42], [0.71, 0.38, 1.94], [6.29, 1.93, 3.76], [3.15, 2.87, 4.09], [10.36, 6.96, 7.71], [4.73, 5.92, 8.02], [8.79, 7.23, 9.82], [8.46, 4.66, 3.49], [4.16, 0.68, 2.5], [10.6, 0.15, 6.79], [8.4, 2.26, 2.22], [8.93, 8.95, 6.45], [6.71, 9.13, 10.28], [6.15, 3.49, 8.18], [1.39, 3.36, 5.8], [6.63, 9.79, 4.78], [9.11, 0.21, 0.67], [7.93, 1.26, 9.28], [2.78, 4.82, 2.18], [8.07, 7.91, 1.76], [3.82, 4.0, 10.07], [5.98, 10.54, 7.6], [9.42, 10.2, 4.06], [2.48, 2.27, 1.09], [10.15, 5.46, 5.7], [1.0, 0.59, 9.86], [4.55, 1.4, 5.96], [5.78, 9.17, 2.14], [3.38, 9.3, 6.47], [4.34, 8.37, 8.8], [3.71, 3.86, 6.94], [2.35, 6.07, 4.5], [9.45, 5.38, 0.83], [5.14, 3.32, 1.49], [10.04, 2.58, 0.36], [2.26, 6.33, 9.88], [5.01, 7.38, 5.8], [8.63, 5.01, 8.47], [7.84, 1.62, 6.52], [0.94, 4.95, 8.36], [6.54, 6.04, 10.68], [7.23, 7.52, 7.72], [0.48, 2.68, 3.18], [1.61, 7.43, 1.8], [9.87, 3.14, 7.46], [4.18, 7.23, 0.96], [5.28, 6.36, 3.1], [0.2, 5.17, 2.85], [1.44, 8.6, 9.13]], "Sn": [[8.69, 9.02, 0.04], [10.39, 6.87, 1.85], [2.2, 1.46, 2.95], [1.61, 4.25, 4.0], [6.15, 7.37, 1.47], [3.93, 0.18, 7.46], [3.22, 6.7, 2.77], [6.38, 0.83, 5.45], [6.21, 0.16, 9.63], [9.77, 3.74, 2.08], [2.94, 4.91, 8.5], [8.06, 3.03, 8.24], [3.03, 8.12, 10.3]], "Zn": [[5.79, 4.0, 10.36], [6.8, 8.51, 6.2], [0.46, 1.96, 6.75], [0.91, 6.82, 5.72], [9.44, 0.75, 2.81], [6.99, 3.65, 4.02], [1.23, 9.33, 1.73], [8.11, 8.75, 3.67], [2.76, 0.85, 10.56], [6.02, 7.23, 9.1], [0.46, 10.12, 8.51], [8.66, 0.04, 7.45]]}}, "density": {"method": "The volume that VASP's r²SCAN+rVV10 gave after the learned potential's quench.", "known_error": "It was 4% from the measured density (root mean square) in 45 oxide glasses and dense films.", "g_per_cm3": 5.0}, "thermal_conductivity": {"method": "Calculated by the harmonic theory of Allen and Feldman, in r²SCAN+rVV10 without spin, by our plane-wave PAW DFT code. That relaxed the cell's atoms again at its volume, to 0.003 eV/Å, and found its force constants by perturbation theory, at 500 eV and Γ. They were interpolated to 4×4×4 wavevectors, with the long-ranged forces of the Born charges. A mode's diffusivity sums its couplings to the others by the heat flux, and we gave that sum's delta function a Gaussian's standard deviation of 1.2 meV, which is four spacings of the lower half of the modes. The modes have Bose–Einstein statistics, and the structure is frozen at every temperature. Anharmonicity, the long free paths of sound waves, any electrons' heat and a film's interfaces are left out.", "known_error": "It usually reads low, and it failed its check on films. For about 55 bulk oxide glasses at room temperature, it gave a median 0.8 of the measured value, and 0.65 to 1.1 for eight in ten. About a quarter of those were measured as diffusivities, which we multiplied by our own heat capacities. For 19 oxide and nitride films the median was 0.8 too, but that range was 0.5 to 1.6, and it predicted the changes between one laboratory's films no better than assuming none. In–Zn and In–Ga–Zn oxides read 0.45 to 0.75, and no oxide of Hf or Zr could be checked. Other temperatures are nearly unchecked, and the cold values can be much lower still, as Si₃N₄'s was at 100 K.", "at_300_k_w_per_m_k": 0.829, "along_x_y_and_z_at_300_k_w_per_m_k": [0.895, 0.836, 0.755], "by_temperature_w_per_m_k": {"100 K": 0.417, "150 K": 0.575, "200 K": 0.689, "250 K": 0.77, "300 K": 0.829, "400 K": 0.903, "500 K": 0.945, "600 K": 0.97}}, "dielectric_response": {"method": "Perturbation theory in r²SCAN+rVV10 by our DFT code, on a shifted 2×2×2 mesh, with the ions' part from the harmonic modes at Γ. One soft mode can dominate that part in a cell.", "known_error": "These weren't themselves checked against measurements. In 356 oxide cells both constants were a median 2% above those of a method in VASP, whose static constant erred by about 25% against measured oxides. That one was 1.6 to 1.8 times too high for five of nine films with much La or Zr, and only 0.4 to 0.6 of the four highest measured constants, those of Nb₂O₅, SrTa₂O₆, LaLuO₃ and a bismuth borate.", "electronic_dielectric_constant": 3.53, "static_dielectric_constant": 11.0, "mean_born_charges_e": {"Al": 2.8, "O": -1.94, "Sn": 3.84, "Zn": 2.15}}, "run_times": ["r²SCAN+rVV10 relaxation, perturbation theory with a field and Allen–Feldman sums in our DFT code (103 atoms): 578 s on 16 vCPUs (AMD EPYC)."]}